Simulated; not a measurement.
{"formula": "AgCu2NbSe4", "space_group": "P-42m", "property": "self-trapping of a carrier as a small polaron", "of": {"carrier": "electron"}, "method": {"name": "r²SCAN+rVV10 supercell at one k-point, searched from several distortions in PBEsol, with the carrier's self-interaction avoided by taking its energy from an orbital of the distorted, neutral cell and its forces from a run with a twentieth of it", "program": "VASP 6.6.1, with our DFT code for the permittivities", "known_error": "In 34 cases in oxides and halides, of which only three were free holes, it agreed with measurement on whether a carrier traps itself."}, "notes": ["A starting distortion around a single atom was calculated for Nb and Cu, and for no other element.", "The remaining notes are on the crystal's structure and ground state.", "r²SCAN+rVV10 puts Cu's and Ag's filled d levels too high, so such a compound's gap is typically 0.6 to 1.1 eV too narrow, and can close."], "structure": {"cell": {"a": 5.649, "c": 6.034}, "sites": [["Ag", "1a", 0, 0, 0], ["Cu", "2f", 0.5, 0, 0.5], ["Nb", "1c", 0, 0, 0.5], ["Se", "4n", 0.2566, 0.2566, 0.274]], "relaxed_in": "r²SCAN+rVV10", "starting_structure": "a calculated one, made by putting other elements into a structure from the Materials Project or the Crystallography Open Database and relaxing it with the learned potential PET-OMat"}, "values": {"trapping_energy_eV": 0.0}, "ground_state": {"method": "r²SCAN+rVV10", "program": "our DFT code", "energy_above_hull_meV_per_atom": 0, "magnetic_order": "none"}, "notes_on_the_results": {"notes": ["The supercell has 48 atoms, and its images lie 10.0 Å apart. In that cell, at one mean-value k-point, away from Γ, VASP relaxed two starting distortions with PBEsol, in which none bound the electron, and then the likeliest of them with r²SCAN+rVV10. In r²SCAN+rVV10, at that k-point, the undistorted cell's lowest empty orbital is 64% on Nb, 19% on Se and 13% on Cu, counting only what lies within spheres about the atoms, which would miss much of it if it is s-like.", "No self-trapped electron was found. From the likeliest starting structure it spread too far to count as localised in both functionals, even when the forces that it exerts on the atoms were artificially increased. So the trapping energy is given as 0. A large polaron, wider than the cell, isn't ruled out."]}, "run_times": {"this_property": ["Our DFT code, r²SCAN single point, 2 runs (8 atoms): 7 s (48 k-points) and 19 s (192 k-points) on 4 vCPUs (AMD EPYC).", "Our DFT code, r²SCAN single point with band energies, 2 runs (8 atoms, 48 k-points): 14 s (bands at 20 k-points) and 38 s (bands at 41 k-points) on 4 vCPUs.", "Our DFT code, r²SCAN DFPT Γ-point phonons, permittivity and Born charges with their ground state (8 atoms, 5×5×5 k-mesh, further k-points of its own for the field's response): 36 s on 16 vCPUs (Intel Xeon).", "pydefect, finite-size charge corrections: 3 s on 4 vCPUs (AMD EPYC)."]}}